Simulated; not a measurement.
{"compound": "Co(C9H18N)4", "formula": "C36H72CoN4", "g_per_mol": 619.9, "ligands_with_charges_guessed_from_their_bond_lengths": {"C9H18N": "CC(C)(C)C(=[N-])C(C)(C)C, bound by 1 N"}, "crystal": "The start is a measured structure (at 100 K, Richard A. Lewis et al., 2013, doi:10.1039/c3cc40461g; COD 7109043). As it's used here, it's in P-1 and is made of molecules, with 2 C36H72CoN4 in a primitive cell.", "method": "Plane-wave PAW DFT in VASP 6.6.1, at 520 eV, without spin–orbit coupling. rev-vdW-DF2 relaxed the crystal, with its cell and in its starting symmetry unless a mode at Γ proved clearly unstable, and the free molecule. r²SCAN-D4, r²SCAN+rVV10 and, in all but the dearest crystals, PBE0-D4 are single points on those structures. The compound is taken to stay this crystal and to evaporate whole: melting, other crystal forms, the loss of a ligand and decomposition weren't calculated, so a value doesn't show that it can be sublimed. Each molecule is in a cube that keeps it over 9 Å from its images, with a dipole correction. The crystal's k-mesh is 2×2×1 for its energies, in a primitive cell of 11.3×11.5×16.2 Å, and repeats over at least 10.5 Å for its relaxation. PBE0's exact exchange is cut off at 7 Å in both phases. No larger or smaller molecule was tried in the vapour. Its vibrations weren't calculated, so it has no vapour pressure, and the crystal's stability is untested.", "known_errors": ["In a check against measurements, rev-vdW-DF2 met our marks for enthalpies and temperatures, but missed our mark for changes between like compounds. They're mostly halides, carbonyls, cyclopentadienyls and β-diketonates, with no amide or alkoxide. Some vibrations, single points and gases' shapes were redone after its first scores.", "On 69 measured crystals the enthalpy's mean error was 13% in rev-vdW-DF2, 13% in r²SCAN-D4, 19% in r²SCAN+rVV10 and 11% in PBE0-D4, with biases of +8%, +3%, +17% and +3%. Part of that is the measurements', as two of one compound differ by 13% on average, in the 39 that have several. In rev-vdW-DF2 the change between 92 like pairs was off by 14 kJ/mol (81% of its mean size), with the right sign in 40 of the 53 changes of 10 kJ/mol or more.", "On 29, the kelvins at which a measured pressure is reached were off by 8%, 12%, 8% and 12%, in that order of methods, and the pressures by a mean 1.0, 1.6, 1.0 and 1.7 powers of ten. For the 16 metal-organics, hypothetical packings included, log10 of the calculated pressure over the measured one averaged +1.2, +1.9, +0.1 and +2.4, and 9 M(acac)3's entropies of sublimation were 12 to 20% too high, which r²SCAN+rVV10's high enthalpies offset.", "Hypothetical packings were off by 24% in 25 enthalpies and 15% in 6 temperatures, in rev-vdW-DF2. The worst temperature, ZrBr4's, was off by -44%.", "A second DFT program, our DFT code, repeated 44 early crystals' static energies on the same structures. It differed by a mean 1.5% in r²SCAN+rVV10, but was always lower in rev-vdW-DF2: by 4 to 7% for compounds with carbon, and by up to 18% for halides.", "In small crystals, 680 eV (six tested) or finer grids (five) moved the static energies by 0.6% at most. Another 3 Å on the least vacuum and the mesh's least repeat (eleven) moved them by up to 0.3%, or 2% in SbI3. A larger cell for the vibrations moved six crystals' entropies by up to 1.6%, and their lowest optical modes by up to 7%, but in 39 whose first cell had forces of over 0.04 eV/Å it moved the entropy by up to 6%, and in 17 of those a low mode by 10 to 58%. ", "For a random 30 early molecules of over 35 atoms, a longer search of the gas's shapes, from another seed, gained at most 0.6 kJ/mol (0.3% of the static energy). "], "spin": {"net_unpaired_electrons": "3", "about": "The lowest that was found in r²SCAN, for the molecule in its starting shape. It's held in both phases, with the crystal's molecules parallel.", "others_in_kJ_per_mol_above_it": {"1": 35, "5": 127}}, "sublimation": [{"change": "Co(C9H18N)4, crystal → Co(C9H18N)4, gas", "static_energy_kJ_per_mol": {"rev-vdW-DF2": 165.2, "r²SCAN-D4": 136.2, "r²SCAN+rVV10": 166.9, "PBE0-D4": 121.8, "range": "45.1 kJ/mol, 31% of their mean size"}, "enthalpy_at_298_K_kJ_per_mol_guessed_as_2RT_less": {"rev-vdW-DF2": 160.3, "r²SCAN-D4": 131.2, "r²SCAN+rVV10": 162.0, "PBE0-D4": 116.8, "range": "45.2 kJ/mol, 32% of their mean size"}}], "parts_of_the_first_static_energy_kJ_per_mol": {"parting_the_rigid_molecules_in_rev-vdW-DF2": 176.9, "their_relaxing_in_the_gas_in_rev-vdW-DF2": -11.7, "the_D4_term_of_r²SCAN-D4": 110.2, "the_D4_term_of_PBE0-D4": 163.7}, "in_rev-vdW-DF2": {"mean_bonds_Å": {"measured": {"Co–N": 1.793}, "relaxed_crystal": {"Co–N": 1.784}, "gas": {"Co–N": 1.793}}, "crystal": {"density_g_per_cm3": 1.094, "short_contacts_between_molecules_Å": {"H···H": 2.12, "C···C": 3.46, "C···H": 2.92}, "space_group": "P-1", "hall_symbol": "-P 1", "cell_Å_and_degrees": [11.279, 11.492, 16.239, 70.527, 77.635, 72.957], "fractional_sites": "Co 0.2188 0.2569 0.2484; N 0.3013 0.3742 0.2348; N 0.3528 0.1259 0.2595; N 0.0837 0.3126 0.3181; N 0.1389 0.2104 0.1853; C 0.3659 0.4405 0.2441; C 0.4515 0.0412 0.2528; C 0.9837 0.3639 0.3574; C 0.0804 0.1609 0.1536; C 0.3571 0.5390 0.0810; C 0.5404 0.5419 0.1413; C 0.3272 0.6806 0.1746; C 0.5377 0.3016 0.3327; C 0.3183 0.3478 0.4083; C 0.4358 0.5149 0.3588; C 0.4396 0.1191 0.0891; C 0.6299 0.1166 0.1439; C 0.5861 0.9124 0.1463; C 0.6311 0.9248 0.3480; C 0.4732 0.8090 0.3459; C 0.4121 0.9788 0.4195; C 0.9380 0.3612 0.5190; C 0.8124 0.2617 0.4623; C 0.0367 0.1602 0.4798; C 0.9972 0.5760 0.2470; C 0.8392 0.4642 0.2432; C 0.8086 0.5758 0.3577; C 0.9952 0.9609 0.1721; C 0.9170 0.0940 0.2765; C 0.1356 0.9553 0.2721; C 0.1178 0.3374 0.0157; C 0.1082 0.1322 0.0002; C 0.9130 0.2787 0.0516; C 0.3989 0.5499 0.1617; C 0.4144 0.4047 0.3349; C 0.5274 0.0446 0.1596; C 0.4936 0.9387 0.3399; C 0.9413 0.2887 0.4538; C 0.9059 0.4947 0.3042; C 0.0317 0.0427 0.2161; C 0.0544 0.2256 0.0562; H 0.3781 0.6167 0.0226; H 0.2562 0.5450 0.0910; H 0.4059 0.4477 0.0677; H 0.5933 0.4504 0.1295; H 0.5786 0.5540 0.1939; H 0.5584 0.6180 0.0807; H 0.3410 0.7558 0.1124; H 0.3591 0.7020 0.2261; H 0.2261 0.6863 0.1917; H 0.6110 0.3375 0.2821; H 0.5218 0.2206 0.3184; H 0.5730 0.2674 0.3971; H 0.3045 0.2618 0.4002; H 0.2267 0.4166 0.4080; H 0.3505 0.3241 0.4728; H 0.4709 0.4767 0.4235; H 0.3482 0.5874 0.3652; H 0.5053 0.5619 0.3118; H 0.3975 0.2170 0.0923; H 0.3624 0.0737 0.0977; H 0.4929 0.1221 0.0232; H 0.7004 0.0674 0.1894; H 0.5881 0.2128 0.1512; H 0.6785 0.1266 0.0760; H 0.6305 0.9244 0.0776; H 0.5146 0.8590 0.1571; H 0.6588 0.8542 0.1888; H 0.6545 0.8555 0.4117; H 0.6975 0.8904 0.2959; H 0.6469 0.0156 0.3467; H 0.4881 0.7432 0.4123; H 0.5375 0.7642 0.2980; H 0.3766 0.8190 0.3361; H 0.3123 0.9885 0.4186; H 0.4411 0.9062 0.4806; H 0.4227 0.0702 0.4208; H 0.8638 0.4491 0.5113; H 0.9215 0.3003 0.5870; H 0.0284 0.3848 0.5111; H 0.8138 0.2049 0.4191; H 0.7370 0.3486 0.4471; H 0.7878 0.2062 0.5307; H 0.0049 0.1051 0.5466; H 0.1297 0.1732 0.4796; H 0.0470 0.1040 0.4344; H 0.9446 0.6671 0.2070; H 0.0661 0.5268 0.2030; H 0.0490 0.5971 0.2887; H 0.7717 0.4070 0.2813; H 0.9079 0.4103 0.2016; H 0.7878 0.5531 0.2001; H 0.8525 0.6098 0.3967; H 0.7377 0.5276 0.4018; H 0.7585 0.6608 0.3108; H 0.9585 0.8852 0.2247; H 0.9216 0.0140 0.1295; H 0.0761 0.9137 0.1335; H 0.8398 0.1567 0.2389; H 0.9432 0.1492 0.3106; H 0.8822 0.0146 0.3261; H 0.1049 0.8701 0.3162; H 0.2212 0.9237 0.2296; H 0.1596 0.0041 0.3118; H 0.2203 0.3042 0.0123; H 0.0868 0.4059 0.0543; H 0.0938 0.3869 0.9483; H 0.0484 0.0678 0.0091; H 0.2020 0.0741 0.0157; H 0.1173 0.1865 0.9298; H 0.8738 0.3530 0.0855; H 0.8599 0.2050 0.0804; H 0.8972 0.3223 0.9820"}, "gas": {"Co(C9H18N)4": {"search": "The learned potential OrbMol-v2 relaxed 40 shaken starts, with any groups turned, and no other isomer tried. DFT relaxed the shape that it has in the crystal's start, and the potential's lowest. They ended within 0.3 kJ/mol.", "ligand_atoms_at_bonding_distance": "Co has 4 N", "dipole_D": 0.0, "structure_Å": "Co 0.000 0.000 0.000; N -1.217 1.316 -0.044; N -0.767 -0.899 -1.348; N 1.326 1.049 0.595; N 0.657 -1.465 0.796; C -1.896 2.310 -0.410; C -1.578 -1.580 -2.028; C 2.083 1.715 1.349; C 1.391 -2.445 1.089; C -4.396 2.989 -0.271; C -2.703 4.023 1.290; C -3.372 1.639 1.535; C -2.419 2.409 -2.873; C -0.074 2.761 -2.110; C -1.730 4.555 -1.740; C -2.704 -2.178 0.160; C -4.013 -1.058 -1.639; C -3.357 -3.487 -1.829; C -2.392 -1.564 -4.491; C -0.738 -3.300 -3.703; C -0.064 -0.918 -3.946; C 2.562 0.670 3.591; C 2.088 3.148 3.536; C 0.274 1.528 3.110; C 3.534 1.845 -0.723; C 3.072 3.924 0.563; C 4.636 2.163 1.473; C 2.999 -4.216 0.033; C 3.870 -2.021 0.922; C 2.505 -2.112 -1.160; C -0.098 -2.567 3.134; C 0.368 -4.646 1.851; C 2.153 -3.589 3.290; C -3.090 2.749 0.507; C -1.547 3.028 -1.760; C -2.902 -2.094 -1.361; C -1.221 -1.844 -3.531; C 1.771 1.791 2.884; C 3.329 2.407 0.695; C 2.678 -2.726 0.237; C 0.982 -3.312 2.329; H -5.191 3.258 0.444; H -4.720 2.078 -0.799; H -4.326 3.805 -1.003; H -2.622 4.910 0.651; H -1.742 3.884 1.811; H -3.473 4.227 2.052; H -4.199 1.957 2.191; H -2.492 1.427 2.157; H -3.666 0.703 1.039; H -3.489 2.624 -2.744; H -2.286 1.316 -2.895; H -2.108 2.813 -3.851; H 0.133 1.688 -2.216; H 0.589 3.150 -1.323; H 0.173 3.266 -3.059; H -1.446 4.954 -2.728; H -1.074 5.026 -0.992; H -2.763 4.873 -1.546; H -2.446 -1.203 0.593; H -1.892 -2.877 0.409; H -3.634 -2.539 0.631; H -4.277 -0.993 -2.704; H -3.693 -0.061 -1.300; H -4.923 -1.337 -1.081; H -4.282 -3.751 -1.291; H -2.605 -4.254 -1.588; H -3.578 -3.541 -2.902; H -2.722 -0.515 -4.422; H -2.052 -1.737 -5.526; H -3.262 -2.211 -4.320; H -0.330 -3.429 -4.720; H -1.540 -4.036 -3.571; H 0.066 -3.532 -2.987; H 0.827 -1.078 -3.325; H 0.199 -1.117 -4.998; H -0.350 0.141 -3.856; H 3.649 0.826 3.548; H 2.268 0.627 4.653; H 2.333 -0.303 3.131; H 1.491 3.956 3.086; H 3.148 3.426 3.481; H 1.820 3.093 4.604; H 0.052 1.582 4.189; H -0.029 0.541 2.736; H -0.337 2.281 2.589; H 4.399 2.345 -1.188; H 2.652 2.007 -1.356; H 3.734 0.764 -0.697; H 3.057 4.442 1.529; H 2.114 4.115 0.054; H 3.873 4.375 -0.047; H 4.867 1.088 1.537; H 4.622 2.574 2.490; H 5.466 2.649 0.933; H 2.187 -4.729 -0.506; H 3.908 -4.296 -0.585; H 3.193 -4.758 0.968; H 4.117 -2.457 1.899; H 3.646 -0.953 1.064; H 4.763 -2.104 0.279; H 3.409 -2.308 -1.761; H 1.639 -2.555 -1.675; H 2.342 -1.027 -1.113; H -0.987 -2.357 2.524; H 0.281 -1.607 3.515; H -0.399 -3.185 3.995; H 1.105 -5.316 1.391; H -0.438 -4.467 1.122; H -0.070 -5.174 2.714; H 1.777 -4.170 4.149; H 2.575 -2.651 3.684; H 2.966 -4.168 2.833"}}}, "doubts": ["Some of these results are doubtful; see the notes after them."], "notes_on_the_results": {"doubts": ["The methods differ unusually, so one may have filled other orbitals in the gas than in the crystal."]}, "run_times": ["r²SCAN single point on a molecule, to choose its spin, in VASP, 3 runs (113 atoms): 263 to 319 s each on 32 vCPUs (AMD EPYC).", "rev-vdW-DF2 relaxation of a crystal and its cell in VASP (226 atoms): 2,005 s on 32 vCPUs (AMD EPYC).", "single points on a crystal, up to r²SCAN+rVV10, in VASP (226 atoms): 3,026 s on 32 vCPUs (AMD EPYC).", "single points on a crystal, up to PBE0, in VASP (226 atoms): 28,367 s on 32 vCPUs (AMD EPYC).", "rev-vdW-DF2 single point on a molecule in its crystal's shape, in VASP (113 atoms): 3,703 s on 32 vCPUs (AMD EPYC).", "a search of a molecule's shapes, with the learned potential OrbMol-v2 (113 atoms): 826 s on 8 vCPUs (AMD EPYC).", "rev-vdW-DF2 relaxation of a molecule in VASP, 2 runs (113 atoms): 3,872 to 5,792 s each on 32 vCPUs (AMD EPYC, Intel Xeon).", "single points on a molecule, up to r²SCAN+rVV10, in VASP (113 atoms): 3,717 s on 32 vCPUs (AMD EPYC).", "single points on a molecule, up to PBE0, in VASP (113 atoms): 6,678 s on 32 vCPUs (Intel Xeon)."]}